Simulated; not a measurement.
{"formula": "FeV(PO4)2F2", "space_group": "P-1", "property": "band gap", "method": {"name": "HSE06, without phonons or spin–orbit coupling", "program": "dft", "known_error": "In our tests on 44 magnetic insulators of 3d metals, HSE06 missed the measured gap, mostly an edge of absorption, by 0.7 eV on average, and was usually too wide."}, "notes": ["Whether the gap is direct is judged in the zone of the magnetic cell, which is twice as large as the crystal's primitive cell and folds its bands.", "The remaining notes are on the crystal's structure and ground state.", "r²SCAN+U can choose the wrong magnetic order, or give one to a crystal that really has none."], "caution": "The crystal's structure or ground state is in some doubt; see the notes after the results.", "structure": {"cell": {"a": 5.028, "b": 5.189, "c": 7.253, "alpha": 109.95, "beta": 107.28, "gamma": 93.64}, "sites": [["Fe", "1a", 0, 0, 0], ["V", "1h", 0.5, 0.5, 0.5], ["P", "2i", 0.0827, 0.3745, 0.746], ["O", "2i", 0.1458, 0.1431, 0.824], ["O", "2i", 0.1624, 0.664, 0.9136], ["O", "2i", 0.2389, 0.6834, 0.3847], ["O", "2i", 0.2453, 0.3637, 0.5914], ["F", "2i", 0.3639, 0.1929, 0.2497]], "relaxed_in": "r²SCAN+U (U = 2.5 eV on Fe and 1 eV on V)", "starting_structure": "a calculated one from the Materials Project"}, "values": {"band_gap_eV": 2.39, "gap_type": "indirect", "least_direct_gap_eV": 2.45, "sizes_of_the_largest_moments_within_atomic_spheres_μB": {"Fe": 4.1}}, "ground_state": {"method": "r²SCAN+U", "program": "dft", "energy_above_hull_meV_per_atom": 46, "band_gap_eV": 1.46, "magnetic_order": "antiferromagnetic"}, "notes_on_the_results": {"notes": ["The remaining notes are on the crystal's structure and ground state.", "Started from a learned potential's guess instead, DFT relaxes the crystal into another form, with space group P-1 and 11.62 Å³ per atom, which is 5 meV per atom lower."]}, "run_times": {"this_property": ["HSE06 single point with band energies (28 atoms, 3×3×3 k-mesh, bands at 9 k-points, spin-polarised): 55 s on 16 vCPUs (AMD EPYC)."]}}